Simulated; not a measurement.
{"formula": "Ba3Y2NpO9", "space_group": "Immm", "property": "relaxed structure and formation energy", "method": {"name": "r²SCAN+U (U = 1 eV on Np)", "program": "dft", "known_error": "On 18 oxides and halides of Np and Pu in our tests, each left out of the fit of its elements' energies, it missed measured formation enthalpies by 0.04 eV per atom on average, but, partly against estimated enthalpies, it put some halides 0.05 to 0.27 too low."}, "notes": ["A learned potential took the relaxation's first steps, and DFT finished it. No distortion of lower symmetry was looked for, except any that an order of spins or orbitals brings, so the crystal may be unstable against one.", "The values with spin–orbit coupling rest on a further run, with no atom moved and the spins started along c. All the others leave it out.", "The hull is built from a list of measured and predicted phases of these elements, in the same method. Most of those were relaxed by a learned potential and then loosely by DFT, which in a few left the potential's cell as it was.", "The energies of the metals with a U, and of O₂, F₂ and Cl₂, each have a shift that is fitted to measured formation enthalpies.", "A label such as Ba1 counts that element's sites, in the structure's order.", "The formation energy is relative to bcc Ba, hcp Y (ferromagnetic in r²SCAN, unlike the real metal; the moments lower that metal by about 40 meV per Y atom), Np's fitted energy and O₂'s fitted energy.", "Our list of phases has no other structure of this formula, so none was compared.", "The moments on neptunium are the spins alone, without the orbital moment, which opposes the spin and is usually as large or larger. The real moments on neptunium, and their order, may be quite different, or they may vanish.", "Neptunium has no stable isotope, so this crystal is radioactive.", "Its gap is called direct or indirect in the zone of the magnetic cell, which is twice as large as the crystal's primitive cell and folds its bands.", "The formation energy isn't corrected for spin–orbit coupling.", "In our tests on NpO₂ and PuO₂, the gap in r²SCAN+U was 0.9 to 1.4 eV too narrow (against the measured gaps in McCleskey et al., J. Appl. Phys. 113, 013515, 2013).", "With spin–orbit coupling a gap in r²SCAN+U is usually too narrow, so it needn't be nearer the real one than the gap without.", "r²SCAN+U can choose the wrong magnetic order, or give one to a crystal that really has none."], "caution": "Some of these results are doubtful; see the notes after them.", "structure": {"cell": {"a": 6.143, "b": 8.727, "c": 18.459}, "sites": [["Ba", "4g", 0, 0.228, 0], ["Ba", "8l", 0, 0.2628, 0.3432], ["Y", "2b", 0, 0.5, 0.5], ["Y", "2c", 0.5, 0.5, 0], ["Y", "4i", 0, 0, 0.1689], ["Np", "4j", 0.5, 0, 0.3338], ["O", "4h", 0, 0.2472, 0.5], ["O", "8l", 0, 0.2613, 0.1669], ["O", "8m", 0.2491, 0, 0.0872], ["O", "8m", 0.2594, 0, 0.4119], ["O", "8m", 0.2649, 0, 0.2551]], "relaxed_in": "r²SCAN+U (U = 1 eV on Np)", "before_relaxation": {"source": "a guess, made by putting other elements into another crystal's structure, and relaxing or resizing it with learned potentials", "space_group": "Immm", "cell": {"a": 6.139, "b": 8.716, "c": 18.437}, "sites": [["Ba", "4g", 0, 0.2251, 0], ["Ba", "8l", 0, 0.2631, 0.3439], ["Y", "2b", 0, 0.5, 0.5], ["Y", "2c", 0.5, 0.5, 0], ["Y", "4i", 0, 0, 0.1692], ["Np", "4j", 0.5, 0, 0.3336], ["O", "4h", 0, 0.2469, 0.5], ["O", "8l", 0, 0.262, 0.1672], ["O", "8m", 0.2484, 0, 0.0871], ["O", "8m", 0.2596, 0, 0.4113], ["O", "8m", 0.2659, 0, 0.255]]}}, "values": {"formation_energy_eV_per_atom": -3.442, "energy_above_hull_meV_per_atom": 5, "band_gap_eV": 2.32, "gap_is_direct": true, "least_direct_gap_eV": 2.32, "density_g_per_cm3": 6.52, "volume_Å3_per_atom": 16.49, "magnetic_order": "antiferromagnetic", "kind_of_order_is_decided_in_this_method": true, "net_moment_μB_per_formula_unit": 0.0, "band_gap_with_spin_orbit_eV": 2.14, "dimensions_of_bonding": 3, "is_polar": false, "nearest_neighbours_Å": {"Np–O": 2.05, "Y–O": 2.15, "Ba–O": 2.88}, "neighbours": {"Ba1 and Ba2": "12 O at 2.88 to 3.25 Å [BaO₁₂ cuboctahedron]", "Y1, Y2 and Y3": "6 O at 2.15 to 2.28 Å [YO₆ octahedron]", "Np": "6 O (2 at 2.05, 2 at 2.06 and 2 at 2.08 Å) [NpO₆ octahedron]", "O1 and O3": "2 Y at 2.15 to 2.23 Å (178 to 180° apart) and 4 Ba at 2.88 to 3.08 Å", "O2, O4 and O5": "1 Np at 2.05 to 2.08 Å, 1 Y at 2.28 Å and 4 Ba at 3.07 to 3.25 Å"}, "shortest_distances_of_other_pairs_Å": {"Ba–Y": 3.56, "Ba–Np": 3.84, "Ba–Ba": 3.98}, "lowest_mixture_of_other_formulas": [{"formula": "Ba3NpO6", "space_group": "P2_1/c", "share_of_atoms": 0.667, "formation_energy_eV_per_atom": -3.19, "structure_is_from": "our own calculations"}, {"formula": "Y2O3", "space_group": "Ia-3", "share_of_atoms": 0.333, "formation_energy_eV_per_atom": -3.96, "structure_is_from": "the Materials Project"}], "energy_above_that_mixture_meV_per_atom": 5}, "notes_on_the_results": {"notes": ["The lowest orders that were compared lie within 1 meV per magnetic atom of each other, so in this method the crystal would order only below about 10 K, if at all, unless other pairs of spins couple more strongly.", "Through its 12 O, Ba1 shares faces with 6 Ba, 6 Y and 2 Np, and corners with 12 Ba. Through its 12 O, Ba2 shares faces with 6 Ba, 5 Y and 3 Np, and corners with 12 Ba. Through its 6 O, Y1 shares faces with 8 Ba, and corners with 6 Y (Y–O–Y 178 to 180°). Through their 6 O, Y2 and Y3 each share faces with 8 Ba, and corners with 2 Y (Y–O–Y 178 to 180°) and 4 Np. Through its 6 O, Np shares faces with 8 Ba, and corners with 6 Y.", "The relaxed crystal is itself among the listed phases, one built by analogy with a form of Ba₃Y₂WO₉.", "Occupations of the f shells' natural orbitals, out of 1 for each spin, with U = 1 eV on Np: Np, majority 1.00, 0.37 × 2, 0.35, 0.13 × 3 and minority 0.27 × 2, 0.25, 0.13, 0.12 × 2, 0.00. These 5f orbitals are found without spin–orbit coupling, which would mix them, so the real states are combinations of them.", "The electrons with a U may settle in several states, and this is the lowest that a search found in this cell.", "Its band edges weren't searched for again with spin–orbit coupling, so its gap with that may be too wide."]}, "run_times": {"relaxation_and_ground_state": ["The learned potential PET-OMat, first guess at the structure, which DFT may not use (30 atoms): 14 s on 4 vCPUs (AMD EPYC).", "r²SCAN+U single point, 5 runs (30 atoms): from 15 s (16 k-points, light settings) to 56 s (24 k-points, spin-polarised) on 4 vCPUs (AMD EPYC), summing to 3.1 min.", "r²SCAN+U single point, 12 runs (spin-polarised): from 21 s (60 atoms, 9 k-points, light settings) to 2.4 min (60 atoms, 36 k-points) on 16 vCPUs, summing to 9.7 min.", "r²SCAN+U search for the lowest filling of the orbitals (30 atoms, 9 k-points, spin-polarised, light settings): 3.9 min on 4 vCPUs (AMD EPYC).", "r²SCAN+U search for the lowest filling of the orbitals (60 atoms, 5 k-points, spin-polarised, light settings): 19 s on 16 vCPUs (AMD EPYC).", "r²SCAN+U relaxation (30 atoms, 24 k-points, spin-polarised, 8 steps): 67 s on 16 vCPUs (AMD EPYC).", "r²SCAN+U single point with band energies, 4 runs (60 atoms, spin-polarised): from 71 s (12 k-points, bands at 10 k-points) to 8.1 min (36 k-points, bands at 71 k-points) on 16 vCPUs, summing to 15 min.", "r²SCAN+U+SOC single point with band energies (60 atoms, 12 k-points, bands at 10 k-points): 12 min on 32 vCPUs (Intel Xeon).", "Together these used 14 vCPU-hours."]}}